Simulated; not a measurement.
{"material": "amorphous SiO₂/largely crystalline HfO₂ with an oxide layer of 50% Al and 50% Ce, at 10.9×10¹⁴ cations/cm²", "family": "thinner and thicker dipole layers between amorphous silica and largely crystalline hafnia", "design": {"dopant": "Al", "codopant": "Ce", "share": 50, "cations": 12}, "added_cations_1e14_per_cm2": {"Al": 5.44, "Ce": 5.44}, "method": "Learned potentials made this structure. NEP89 quenched the two films, and PET-MAD relaxed them, and then, with every mass set to 25 u, melted the middle of the stack at 5000 K, held it at 3200 K for 4.5 ps, cooled it to 1400 K in 9 ps and then to 100 K, and relaxed it. r²SCAN at 500 eV (PAW, Γ point, dipole correction) then relaxed it for up to 12 steps, towards 0.12 eV/Å. Atoms tagged 0 stayed where the potentials put them, and those tagged 2 moved as one body. The undoped stacks' and crystalline oxides' values were calculated beforehand in the DFT code, with the same PAW files. A threshold shift is the vacuum step of a blank, which is the same stack with a layer of HfO₂, less this stack's. The blank's layer has as many cations as this one. What HSE06 adds to the blank is taken from a blank with eight. No cell was tested for whether bonds still join the silica to the hafnia.", "check_against_measurements": "At this dose the method failed its check. With La, Al and Y, mean shifts from the blank were 0.37 V off, where predicting no shift gives 0.29, though the three came out in the measured order. From the stack with no layer, which wasn't the check's zero, they were 0.20 V off. The measured values were interpolated or scaled from other doses, and the other elements and quantities are unchecked at this one. Measured with Al alone, in other stacks: +40 mV for each 10¹⁴/cm² (Suarez-Segovia et al., IEEE Electron Device Letters), and +0.12 V for 0.56 nm of its oxide (Zheng et al., IEEE Transactions on Electron Devices, 2022). No measured shift was compared for Ce.", "limits": "There is no silicon channel, gate metal or fixed charge, and the layer was put at the interface by hand. The potentials have no explicit long-range electrostatics. PET-MAD's energies favour large dipoles more than r²SCAN's do, so it probably exaggerates differences between layers. The slab's free faces can set its gap. The melt's height is fixed by an assumed volume for each oxide, which the added thickness mostly repeats.", "note": "This is one small glass. Its step scatters from glass to glass by 0.6 to 1.2 V, depending on the layer, so only the mean of many is a prediction. A state's shares are as the DFT code divides it among the atoms, and another division would give other shares.", "zero_of_the_shifts": "The blank only adds HfO₂ to HfO₂, which should shift nothing, yet its vacuum step lies 0.41 ± 0.05 V from that of the stack with no layer, for an unknown cause. So the zero of these shifts is unsure by about that much, and those from the blank were mostly more negative than the measured ones.", "threshold_shift_of_all_cells_V": {"mean": -0.475, "standard_error": 0.065, "cells": 122, "mean_from_the_stack_with_no_layer": -0.058}, "r2SCAN": {"vacuum_step_hafnia_less_silica_eV": -1.87, "slab_gap_eV": 1.479, "highest_filled_state_shares": {"Si": 0.0, "O": 0.94, "Hf": 0.03, "Ce": 0.02, "Al": 0.01}, "lowest_empty_state_shares": {"Si": 0.0, "O": 0.04, "Hf": 0.0, "Ce": 0.96, "Al": 0.0}, "threshold_shift_V": -0.123, "largest_force_left_eV_per_angstrom": 0.091, "dopants": {"Al": {"effective_coordination_number": 4.05, "oxygen_bond_angstrom": 1.776, "share_of_its_oxygens_on_Si": 0.48, "share_of_its_oxygens_on_Hf": 0.24}, "Ce": {"effective_coordination_number": 5.39, "oxygen_bond_angstrom": 2.257, "share_of_its_oxygens_on_Si": 0.42, "share_of_its_oxygens_on_Hf": 0.25}}, "Si_O_Si_bridges": 39, "oxygens_on_one_Si": 18, "O_O_bonds": 0}, "structure_from_the_learned_potentials": {"cell_angstrom": [10.5, 10.5, 30.0], "elements": "Si Si Si O O Si O Si O O O O O Si O Si O Si O O O Si O O Si O O O O O Si Si Si O Si Si O Si O O O O Si O Si O O O O O Si Si O O O Si Si O O O Si O O Si O O O O O O O O O O Hf O Hf Hf Hf O O Hf O O O O O O Hf Hf O Hf Hf O O Hf Hf O O Hf Hf Hf O O O Hf O Hf O Hf Hf O O O O O Hf O O Hf O O O O O O O O O O Hf O O O O O Hf O O Hf O O O Hf O Ce O O O O Ce O Al O Ce Al O O O O O Ce O Ce Al O Al O Al O O O Al Ce O O O", "tags": "011111111000010101011101111100100011001111100111110000000001000010010111211122221121122112212122121221212111221211121122111121211211222121222221111111111111111111111111111111111", "positions_angstrom": [[6.223, 4.49, 6.383], [5.555, 4.62, 9.244], [9.399, 3.456, 11.425], [2.726, 5.348, 10.992], [9.43, 7.381, 12.835], [2.611, 5.471, 9.383], [1.2, 4.841, 8.941], [10.444, 2.364, 14.133], [9.854, 3.216, 9.895], [4.187, 0.811, 5.732], [7.568, 8.087, 5.834], [6.368, 3.982, 7.911], [7.666, 4.291, 5.635], [7.608, 9.76, 16.163], [9.73, 7.758, 7.315], [6.408, 3.038, 11.827], [4.166, 2.169, 7.926], [2.728, 5.883, 12.497], [9.373, 4.705, 7.569], [4.264, 0.859, 10.227], [0.769, 0.988, 14.397], [2.668, 0.978, 17.63], [4.89, 8.663, 6.187], [3.788, 9.985, 12.647], [10.344, 6.403, 11.983], [6.086, 6.034, 9.921], [1.147, 5.913, 12.958], [6.852, 8.794, 10.437], [3.679, 10.112, 8.026], [10.27, 10.38, 7.043], [6.952, 9.372, 8.888], [9.988, 9.17, 8.056], [6.169, 7.696, 6.643], [6.127, 0.39, 8.208], [5.99, 7.425, 10.807], [3.462, 8.638, 11.809], [9.416, 6.224, 5.285], [9.2, 7.764, 5.78], [7.947, 2.799, 11.453], [2.496, 7.052, 9.049], [6.363, 0.821, 19.385], [0.35, 7.129, 10.603], [1.474, 8.042, 9.82], [8.571, 9.499, 8.734], [10.389, 3.931, 8.582], [4.508, 8.082, 10.72], [3.485, 0.81, 15.197], [5.649, 3.562, 10.466], [3.264, 7.376, 12.801], [8.634, 9.472, 14.915], [9.216, 4.729, 5.939], [3.746, 9.859, 6.406], [6.428, 7.874, 8.266], [5.076, 3.48, 5.777], [2.205, 9.547, 5.865], [0.645, 10.102, 5.709], [0.906, 2.618, 6.04], [0.977, 9.071, 8.677], [0.717, 1.18, 5.237], [3.992, 4.875, 8.781], [3.995, 2.358, 6.306], [5.842, 6.102, 6.344], [2.51, 2.918, 5.914], [4.596, 0.791, 8.689], [8.452, 10.341, 17.416], [0.59, 2.769, 7.66], [10.373, 3.712, 5.363], [2.118, 8.955, 10.979], [10.183, 8.895, 5.014], [6.238, 6.948, 12.35], [3.854, 4.981, 13.237], [9.887, 7.371, 15.705], [9.792, 4.701, 23.164], [6.092, 3.663, 19.195], [7.994, 4.695, 19.03], [1.029, 3.386, 21.116], [1.043, 0.566, 23.457], [6.292, 8.475, 24.553], [2.788, 3.228, 24.556], [6.292, 9.949, 23.164], [4.557, 3.386, 21.151], [9.757, 2.247, 20.894], [6.291, 1.976, 22.971], [4.501, 0.815, 21.219], [1.737, 9.211, 14.258], [4.54, 1.932, 24.929], [1.041, 1.937, 24.929], [2.223, 2.369, 17.0], [6.321, 2.281, 20.801], [9.791, 3.23, 24.556], [2.793, 9.951, 23.17], [9.739, 7.407, 20.827], [6.288, 3.227, 24.555], [9.154, 2.376, 15.145], [1.041, 7.185, 24.929], [9.794, 8.479, 24.558], [8.128, 10.114, 19.467], [2.792, 1.979, 22.97], [2.873, 8.863, 19.117], [4.541, 0.565, 23.455], [4.539, 5.813, 23.449], [4.709, 10.085, 19.566], [6.294, 7.225, 22.967], [4.598, 8.609, 20.999], [8.037, 1.932, 24.927], [0.986, 10.041, 19.647], [2.657, 6.289, 19.221], [2.774, 2.334, 20.902], [8.042, 7.182, 24.922], [1.04, 5.818, 23.453], [6.41, 7.504, 20.897], [1.037, 4.379, 24.982], [8.111, 0.852, 21.264], [1.053, 0.813, 21.305], [2.683, 1.0, 19.32], [4.54, 4.373, 24.977], [0.99, 4.843, 19.575], [1.06, 6.092, 21.273], [9.797, 1.981, 22.972], [2.792, 8.477, 24.556], [9.686, 6.019, 19.371], [0.897, 3.539, 14.78], [8.054, 8.68, 20.985], [6.443, 0.219, 15.684], [8.04, 4.374, 24.978], [8.03, 6.177, 21.366], [9.794, 9.951, 23.169], [9.863, 8.871, 19.293], [8.017, 3.39, 20.833], [6.29, 4.698, 23.164], [2.804, 7.519, 20.888], [8.241, 3.279, 17.492], [4.543, 7.18, 24.922], [2.79, 7.228, 22.969], [9.802, 7.231, 22.97], [2.891, 1.826, 12.898], [8.04, 5.813, 23.451], [1.106, 8.603, 21.076], [2.788, 4.701, 23.167], [8.041, 0.563, 23.456], [4.543, 9.622, 24.98], [8.04, 9.623, 24.981], [1.044, 9.627, 24.986], [4.532, 4.836, 19.676], [2.819, 3.778, 19.38], [7.275, 4.029, 15.578], [9.89, 0.948, 19.308], [6.231, 5.926, 14.849], [6.434, 4.135, 13.02], [10.243, 2.674, 12.558], [10.21, 2.494, 17.255], [6.315, 6.193, 19.386], [2.444, 0.315, 13.842], [7.043, 8.239, 16.462], [0.38, 9.279, 15.687], [5.538, 5.606, 13.279], [1.354, 10.49, 17.503], [2.82, 5.031, 15.735], [1.728, 7.586, 16.711], [4.608, 7.038, 17.547], [6.36, 8.787, 19.062], [8.059, 7.226, 14.493], [7.366, 5.665, 17.292], [3.191, 3.198, 14.897], [2.999, 7.471, 17.87], [9.516, 5.058, 11.631], [5.012, 1.018, 16.024], [5.704, 1.734, 12.393], [6.322, 7.143, 17.7], [4.231, 0.42, 17.565], [5.23, 2.782, 15.814], [9.923, 3.501, 19.267], [4.181, 1.108, 11.919], [0.821, 5.718, 15.687], [4.461, 6.071, 21.285], [8.862, 5.173, 14.837], [0.606, 4.594, 17.479]]}, "structure_after_r2SCAN": {"cell_angstrom": [10.5, 10.5, 30.0], "elements": "Si Si Si O O Si O Si O O O O O Si O Si O Si O O O Si O O Si O O O O O Si Si Si O Si Si O Si O O O O Si O Si O O O O O Si Si O O O Si Si O O O Si O O Si O O O O O O O O O O Hf O Hf Hf Hf O O Hf O O O O O O Hf Hf O Hf Hf O O Hf Hf O O Hf Hf Hf O O O Hf O Hf O Hf Hf O O O O O Hf O O Hf O O O O O O O O O O Hf O O O O O Hf O O Hf O O O Hf O Ce O O O O Ce O Al O Ce Al O O O O O Ce O Ce Al O Al O Al O O O Al Ce O O O", "tags": "011111111000010101011101111100100011001111100111110000000001000010010111211122221121122112212122121221212111221211121122111121211211222121222221111111111111111111111111111111111", "positions_angstrom": [[6.223, 4.49, 6.383], [5.547, 4.641, 9.23], [9.378, 3.487, 11.421], [2.775, 5.42, 10.967], [9.443, 7.442, 12.789], [2.615, 5.487, 9.354], [1.205, 4.827, 8.964], [10.47, 2.503, 14.144], [9.837, 3.232, 9.898], [4.187, 0.811, 5.732], [7.568, 8.087, 5.834], [6.368, 3.982, 7.911], [7.666, 4.291, 5.635], [7.639, 9.919, 16.154], [9.73, 7.758, 7.315], [6.382, 3.114, 11.846], [4.166, 2.169, 7.926], [2.751, 5.962, 12.464], [9.373, 4.705, 7.569], [4.284, 0.876, 10.229], [0.817, 1.152, 14.464], [2.676, 1.186, 17.624], [4.89, 8.663, 6.187], [3.767, 10.059, 12.623], [10.342, 6.434, 11.949], [6.062, 6.06, 9.912], [1.164, 5.975, 12.912], [6.824, 8.84, 10.421], [3.679, 10.112, 8.026], [10.27, 10.38, 7.043], [6.949, 9.391, 8.87], [9.988, 9.17, 8.056], [6.169, 7.696, 6.643], [6.127, 0.39, 8.208], [5.97, 7.467, 10.776], [3.454, 8.699, 11.801], [9.416, 6.224, 5.285], [9.2, 7.764, 5.78], [7.918, 2.854, 11.466], [2.495, 7.064, 9.008], [6.403, 1.074, 19.368], [0.345, 7.116, 10.556], [1.476, 8.038, 9.8], [8.571, 9.499, 8.734], [10.389, 3.931, 8.582], [4.486, 8.123, 10.709], [3.503, 0.918, 15.156], [5.622, 3.606, 10.478], [3.278, 7.448, 12.823], [8.657, 9.644, 14.901], [9.216, 4.729, 5.939], [3.746, 9.859, 6.406], [6.428, 7.874, 8.266], [5.076, 3.48, 5.777], [2.205, 9.547, 5.865], [0.645, 10.102, 5.709], [0.906, 2.618, 6.04], [0.977, 9.071, 8.677], [0.717, 1.18, 5.237], [3.99, 4.88, 8.75], [3.995, 2.358, 6.306], [5.842, 6.102, 6.344], [2.51, 2.918, 5.914], [4.596, 0.791, 8.689], [8.493, 10.511, 17.395], [0.59, 2.769, 7.66], [10.373, 3.712, 5.363], [2.095, 8.945, 10.98], [10.183, 8.895, 5.014], [6.237, 7.016, 12.326], [3.868, 5.051, 13.211], [9.928, 7.528, 15.627], [9.828, 4.978, 23.15], [6.126, 3.903, 19.192], [8.044, 4.922, 19.026], [1.068, 3.654, 21.103], [1.079, 0.843, 23.443], [6.328, 8.752, 24.54], [2.824, 3.505, 24.542], [6.328, 10.226, 23.151], [4.595, 3.652, 21.156], [9.798, 2.498, 20.879], [6.327, 2.253, 22.957], [4.527, 1.085, 21.186], [1.692, 9.342, 14.212], [4.576, 2.209, 24.915], [1.078, 2.214, 24.915], [2.243, 2.562, 16.95], [6.352, 2.531, 20.787], [9.827, 3.507, 24.542], [2.829, 10.228, 23.156], [9.778, 7.662, 20.813], [6.324, 3.504, 24.542], [9.204, 2.523, 15.187], [1.078, 7.462, 24.916], [9.831, 8.756, 24.544], [8.16, 10.359, 19.455], [2.828, 2.256, 22.957], [2.913, 9.118, 19.105], [4.577, 0.842, 23.442], [4.575, 6.09, 23.435], [4.761, 10.325, 19.552], [6.331, 7.502, 22.953], [4.637, 8.876, 20.994], [8.073, 2.209, 24.913], [1.014, 10.294, 19.652], [2.684, 6.544, 19.207], [2.811, 2.597, 20.889], [8.078, 7.459, 24.909], [1.077, 6.095, 23.439], [6.448, 7.76, 20.881], [1.074, 4.656, 24.969], [8.149, 1.117, 21.248], [1.078, 1.083, 21.293], [2.665, 1.27, 19.298], [4.576, 4.65, 24.963], [1.032, 5.098, 19.569], [1.098, 6.355, 21.255], [9.834, 2.258, 22.958], [2.828, 8.754, 24.542], [9.726, 6.271, 19.354], [0.906, 3.716, 14.731], [8.088, 8.945, 20.975], [6.449, 0.359, 15.705], [8.076, 4.651, 24.964], [8.066, 6.441, 21.345], [9.83, 10.228, 23.155], [9.904, 9.118, 19.294], [8.055, 3.647, 20.814], [6.327, 4.976, 23.15], [2.844, 7.78, 20.879], [8.278, 3.486, 17.504], [4.579, 7.457, 24.909], [2.826, 7.505, 22.955], [9.838, 7.508, 22.956], [2.862, 1.911, 12.85], [8.076, 6.09, 23.438], [1.153, 8.869, 21.077], [2.824, 4.978, 23.154], [8.077, 0.84, 23.442], [4.58, 9.899, 24.967], [8.076, 9.9, 24.968], [1.08, 9.904, 24.972], [4.577, 5.079, 19.687], [2.862, 4.026, 19.365], [7.253, 4.19, 15.602], [9.921, 1.204, 19.278], [6.223, 6.058, 14.843], [6.43, 4.225, 13.028], [10.218, 2.711, 12.566], [10.262, 2.736, 17.246], [6.353, 6.438, 19.37], [2.444, 0.418, 13.817], [7.102, 8.394, 16.456], [0.372, 9.476, 15.687], [5.545, 5.701, 13.276], [1.363, 10.705, 17.493], [2.859, 5.195, 15.651], [1.743, 7.802, 16.715], [4.629, 7.291, 17.522], [6.394, 9.039, 19.052], [8.068, 7.368, 14.444], [7.365, 5.841, 17.278], [3.181, 3.309, 14.835], [3.028, 7.724, 17.864], [9.501, 5.087, 11.644], [5.012, 1.168, 15.989], [5.668, 1.823, 12.433], [6.338, 7.323, 17.674], [4.238, 0.644, 17.555], [5.22, 2.925, 15.769], [9.967, 3.757, 19.261], [4.169, 1.182, 11.901], [0.899, 5.943, 15.634], [4.5, 6.34, 21.273], [8.833, 5.324, 14.832], [0.648, 4.783, 17.441]]}, "run_times": ["melt and quench of 2 cells with the learned potential PET-MAD, 64 runs (177 atoms): 2,208 to 4,843 s each on 4 vCPUs (AMD EPYC, Intel Xeon).", "r²SCAN relaxation, 127 runs (177 atoms): 506 to 12,526 s each on 16 vCPUs (AMD EPYC, Intel Xeon).", "HSE06 single point, 4 runs (177 atoms): 598 to 713 s each on 16 vCPUs (AMD EPYC).", "r²SCAN relaxation, with no result as it passed its time limit: 21,604 s on 16 vCPUs (AMD EPYC)."]}